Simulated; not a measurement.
{"formula": "ScCu6Zn6", "space_group": "Immm", "property": "orbital make-up of the electronic states", "method": {"name": "r²SCAN, with Löwdin's projections of the states", "program": "our DFT code", "known_error": "In our tests on 61 crystals, our DFT code and VASP agreed within 0.05 eV on a centre and 1 point on a share nine times in ten, but another choice of orbitals often changes a share by 10 to 60% of itself, and typically moves a centre by 0.1 eV, or by 0.3 for an early metal's d and 0.7 for a metal's p."}, "notes": ["Our DFT code projects the states on free atoms' orbitals, made orthogonal by Löwdin's method, and our own script averages over energy, so counts and shares are approximate.", "A shell's centre is the mean energy of the middle 80% of its filled states, over all its element's atoms, and its marks are the means around their 10% and 90% points. Its count includes its share of the bonds, so a formally empty shell has one too.", "In our tests against measurement (in arXiv:1505.05245 and arXiv:2007.11150), r²SCAN put the d states of Zn and Cd 1.6 to 3.2 eV too high.", "Energies are from the Fermi level, and states are counted down to −12 eV, or −17 for Sc 3d and Zn 3d. A shell may have gaps between its marks, so its centre is a mean and needn't be a level. Weight in a distant band can pull a mark far out, and the centre too.", "Densities of states are of both spins, and are converged to about 5%, except beside narrow peaks and in dips. Those at the Fermi level are averaged over about 0.1 eV, so beside a steep edge they take in its tail.", "The d shell of Sc is wide enough to take in part of the neighbours' states, so its weight in the filled states and at the Fermi level can be too high."], "caution": "Some of these results are doubtful; see the notes after them.", "structure": {"cell": {"a": 4.86, "b": 8.422, "c": 8.568}, "sites": [["Sc", "2a", 0, 0, 0], ["Cu", "4h", 0, 0.2763, 0.5], ["Cu", "8k", 0.25, 0.25, 0.25], ["Zn", "4g", 0, 0.3436, 0], ["Zn", "4i", 0, 0, 0.3483], ["Zn", "4j", 0.5, 0, 0.1986]], "relaxed_in": "r²SCAN", "starting_structure": "a calculated one from the Alexandria database"}, "values": {"filled_shells": {"Sc 3d": {"electrons_per_atom": 2.1, "centre_eV": -1.92, "lower_mark_eV": -5.8, "upper_mark_eV": -0.1}, "Cu 3d": {"electrons_per_atom": 9.8, "centre_eV": -3.3, "lower_mark_eV": -4.5, "upper_mark_eV": -2.3}, "Zn 3d": {"electrons_per_atom": 10.0, "centre_eV": -7.53, "lower_mark_eV": -7.9, "upper_mark_eV": -7.0}}, "states_at_the_fermi_level_per_eV_per_atom": 0.43, "mean_states_per_eV_per_atom_in_ranges_from_the_fermi_level": {"−1.5 to 0 eV": 0.37, "−0.3 to 0 eV": 0.4, "0 to 0.3 eV": 0.41, "0 to 1.5 eV": 0.34}, "shares_at_the_fermi_level_percent": {"Sc 3d": 28, "Cu 3d": 11, "Zn 3d": 1, "the rest": 59}, "states_at_the_fermi_level_per_eV_per_atom_of_its_element": {"Sc 3d": 1.57, "Cu 3d": 0.1, "Zn 3d": 0.008}}, "ground_state": {"method": "r²SCAN", "program": "our DFT code", "energy_above_hull_meV_per_atom": 12, "magnetic_order": "none"}, "notes_on_the_results": {"notes": ["Within 1.5 eV of the Fermi level the density of states, per eV and atom and averaged over about 0.1 eV, is highest (0.46) at +0.35 eV. Within 1.5 eV of the Fermi level it is lowest (0.23) at +1.20 eV.", "The rest of the states lies in shells that aren't named, such as most elements' outer s, or in no orbital, as between the atoms. At the Fermi level it is so large that the named shells are a poor description. Most metals' empty p shells aren't projected on, so their neighbours' counts and shares take in part of that weight."]}, "run_times": {"this_property": ["Our DFT code, r²SCAN single point with density of states (13 atoms, 9×9×9 k-mesh, 16×16×16 k-mesh for the density of states): 86 s on 16 vCPUs (AMD EPYC)."]}}